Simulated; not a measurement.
{"formula": "SrAgCrTe3", "space_group": "P2_1/m", "property": "effective masses", "method": {"name": "r²SCAN+rVV10 without spin–orbit coupling or phonons, as the bare bands' conductivity masses, averaged over each edge's carriers at 300 K", "program": "The DFT code and BoltzTraP2 26.3.1", "known_error": "We have no test on magnets, whose masses depend strongly on the functional."}, "notes": ["A carrier's mass is the harmonic mean over directions.", "The distance to the next band is the least at one k-point, among the states within 0.1 eV of the edge.", "The moments are held in their order, which a real crystal may have lost at 300 K. Another order, even of nearly the same energy, can halve or double a heavy mass.", "Values are capped at 50 mₑ. A heavier mass is only rough, and the interpolation's noise can make it far too light.", "The remaining notes are on the crystal's structure and ground state.", "The ground state's band edges weren't searched for again with spin–orbit coupling, so its gap with that may be too wide. The ground state's two gaps alone don't show whether spin–orbit coupling has inverted the bands.", "r²SCAN+rVV10 can choose the wrong magnetic order, or give one to a crystal that really has none."], "caution": "Some of these results are doubtful; see the notes after them.", "structure": {"cell": {"a": 8.155, "b": 4.256, "c": 9.749, "beta": 105}, "sites": [["Ag", "2e", 0.0765, 0.25, 0.0884], ["Sr", "2e", 0.2099, 0.25, 0.7708], ["Cr", "2e", 0.672, 0.25, 0.6532], ["Te", "2e", 0.1108, 0.25, 0.3801], ["Te", "2e", 0.5544, 0.25, 0.3642], ["Te", "2e", 0.7111, 0.25, 0.9537]], "relaxed_in": "r²SCAN+rVV10", "starting_structure": "a calculated one from the Open Quantum Materials Database"}, "values": {"electron_mass_mₑ": 0.88, "electron_masses_by_direction_mₑ": {"along c": 0.53, "along b": 0.67, "normal to the bc plane": "over 50"}, "electron_density_of_states_mass_mₑ": 1.2, "effective_density_of_conduction_states_at_300_K_per_cm3": 3.5e+19, "distance_to_the_next_conduction_band_of_its_spin_eV": 0.18, "hole_mass_mₑ": 0.42, "hole_masses_by_direction_mₑ": {"along b": 0.18, "at 3° from the normal to the bc plane": 0.89, "at 3° from c": 2.5}, "hole_density_of_states_mass_mₑ": 0.65, "effective_density_of_valence_states_at_300_K_per_cm3": 1.3e+19, "distance_to_the_next_valence_band_of_its_spin_eV": 0.13}, "ground_state": {"method": "r²SCAN+rVV10", "program": "dft", "energy_above_hull_meV_per_atom": 54, "magnetic_order": "antiferromagnetic"}, "notes_on_the_results": {"notes": ["Spin–orbit coupling, which is left out, takes much of r²SCAN+rVV10's gap, so the real masses may be far from these, and even several times lighter.", "Electrons: 0.53 mₑ along c, 0.67 along b and 82 normal to the bc plane, with a harmonic mean of 0.88. Their density-of-states mass, with all bands and valleys, is 1.24 mₑ. At the edge's own wavevector, the next band of its spin lies 0.50 eV higher. Among the states within 0.1 eV of the edge, that vertical distance falls to about 0.18 eV.", "The gap of these bands, 0.18 eV, is well under HSE06's, 0.48, but HSE06 can overstate the gaps of such compounds, so either may be the nearer.", "The real crystal may be a metal, without these band edges.", "The magnetic cell is twice as large as the crystal's primitive cell. That folds the bands, so the next band can be the same one, brought from another wavevector.", "The remaining notes are on the crystal's structure and ground state.", "Calculated moments can open a gap as narrow as this crystal's in one that is really a metal, as r²SCAN's do in TaSe₂, though a real gap may also be wider."]}, "run_times": {"this_property": ["r²SCAN+rVV10 single point with band energies, 7 runs (24 atoms, 144 k-points, spin-polarised): from 57 s (bands at 1 k-point) to 6.7 min (bands at 252 k-points) on 16 vCPUs (AMD EPYC), summing to 29 min.", "BoltzTraP2, band interpolation and Boltzmann transport (24 atoms, 16 bands, 671 irreducible k-points): 14 s on 4 vCPUs (AMD EPYC).", "Together these used 7.8 vCPU-hours."]}}